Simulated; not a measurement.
{"formula": "Ba2ZnP2", "space_group": "Ibam", "property": "lattice thermal conductivity", "of": {"temperature_K": 600}, "method": {"name": "the phonons' Boltzmann equation with three-phonon, four-phonon and isotope scattering, and wave-like tunnelling between branches, on forces from r²SCAN+rVV10", "program": "The DFT code, phono3py 4.13 and FourPhonon 1.3, with our own scripts for the force constants", "known_error": "In our test of r²SCAN near 300 K on 7 crystals with such strongly damped phonons, it was typically a factor of 1.4 from the measured value, and mostly too low."}, "notes": ["The crystal is taken as perfectly ordered, and any mixing of its elements on one kind of site, as in a solid solution, would usually lower the conductivity, and greatly if their masses differ widely.", "The conductivity is a mean over directions, for the perfect lattice as it is at 0 K, whether or not that survives to this temperature.", "The force constants were fitted to the forces in 128 randomly displaced supercells, with Born charges found by perturbation theory with r²SCAN.", "The strongest bonds set the cubic forces' share, which says little of a loosely held atom.", "The carriers' medians are weighted by the heat that each mode carries, and that of the free path needn't be the product of the other two. These medians follow whichever modes still carry the heat, so more scattering can raise them.", "Branches are counted from the lowest at each wavevector.", "The phonons' mesh has 990 wavevectors, and a listed mode's share of the heat is that of all its equivalent wavevectors together. The modes nearest Γ also stand for the longer waves that the mesh misses, so their shares, and those of the lowest frequencies, depend on the mesh.", "Tunnelling between branches is in the conductivity, and is left out of the shares of the heat and of the medians.", "Wavevectors q are in the reciprocal axes of the conventional cell. After ≡ comes the shortest equivalent one."], "caution": "Some of these results are doubtful; see the notes after them.", "values": {"conductivity_W_per_m_K": 1.1, "conductivity_by_axis_W_per_m_K": {"a": 1.1, "b": 0.9, "c": 1.4}, "isotopically_pure_conductivity_W_per_m_K": 1.1, "conductivity_in_100_nm_grains_W_per_m_K": 0.9, "conductivity_by_axis_within_one_100_nm_grain_W_per_m_K": {"a": 0.89, "b": 0.68, "c": 1.1}, "frequency_below_which_heat_is_carried_in_100_nm_grains_cm-1": {"50%": 42, "90%": 110}, "percent_of_heat_by_the_lowest_three_branches_in_100_nm_grains": 71, "lattice_thermal_diffusivity_mm2_per_s": 0.77, "isochoric_heat_capacity_MJ_per_m3_K": 1.45, "heat_carriers": {"median_free_path_nm": 17, "median_speed_km_per_s": 2.0, "median_lifetime_ps": 7.1, "percent_of_heat_capacity_that_carries_half_the_heat": 0.76}, "frequency_below_which_heat_is_carried_cm-1": {"50%": 35, "90%": 92}, "percent_of_heat_by_frequency_cm-1": {"0 to 20": 17, "20 to 40": 38, "40 to 60": 23, "60 to 80": 9, "80 to 100": 4, "100 to 120": 1, "120 to 140": 2, "140 to 160": 2, "over 160": 4}, "percent_of_heat_by_branch": {"1": 26, "2": 25, "3": 26, "4": 2, "5": 2, "6": 2, "7 to 30": 16}, "modes_that_carry_the_most_heat": [{"branch": 3, "at": "q = (1/9, 1/5, 1/11)", "equivalent_wavevectors": 8, "frequency_cm-1": 34, "speed_km_per_s": 3.7, "lifetime_ps": 12, "percent_of_heat": 3.0}, {"branch": 3, "at": "q = (0, 1/5, 1/11)", "equivalent_wavevectors": 4, "frequency_cm-1": 26, "speed_km_per_s": 3.7, "lifetime_ps": 18, "percent_of_heat": 2.4}, {"branch": 3, "at": "q = (0, 0, 1/11)", "equivalent_wavevectors": 2, "frequency_cm-1": 21, "speed_km_per_s": 4.3, "lifetime_ps": 24, "percent_of_heat": 2.4}, {"branch": 3, "at": "q = (1/9, 1/5, 0)", "equivalent_wavevectors": 4, "frequency_cm-1": 30, "speed_km_per_s": 3.8, "lifetime_ps": 16, "percent_of_heat": 2.3}, {"branch": 3, "at": "q = (0, 1/5, 0)", "equivalent_wavevectors": 2, "frequency_cm-1": 22, "speed_km_per_s": 4.2, "lifetime_ps": 22, "percent_of_heat": 2.1}, {"branch": 2, "at": "q = (0, 1/5, 0)", "equivalent_wavevectors": 2, "frequency_cm-1": 10, "speed_km_per_s": 2.0, "lifetime_ps": 98, "percent_of_heat": 2.1}, {"branch": 1, "at": "q = (1/9, 0, 0)", "equivalent_wavevectors": 2, "frequency_cm-1": 12, "speed_km_per_s": 2.1, "lifetime_ps": 74, "percent_of_heat": 2.1}, {"branch": 3, "at": "q = (1/9, 0, 1/11)", "equivalent_wavevectors": 4, "frequency_cm-1": 29, "speed_km_per_s": 3.9, "lifetime_ps": 13, "percent_of_heat": 2.0}], "heat_capacity_weighted_anharmonic_linewidth_percent_of_frequency": 5.8, "cubic_forces_at_classical_thermal_displacements_percent_of_harmonic": 29, "four_phonon_percent_of_heat_carrying_phonons_scattering": 10, "tunnelling_percent_of_conductivity": 14}, "structure": {"cell": {"a": 6.747, "b": 13.142, "c": 6.366}, "sites": [["Ba", "8j", 0.1922, 0.36, 0], ["Zn", "4a", 0, 0, 0.25], ["P", "8j", 0.1978, 0.1052, 0]], "relaxed_in": "r²SCAN+rVV10", "starting_structure": "a calculated one, made by putting other elements into a structure from the Materials Project or the Crystallography Open Database and relaxing it with the learned potential PET-OMat"}, "ground_state": {"method": "r²SCAN+rVV10", "program": "dft", "energy_above_hull_meV_per_atom": 0, "magnetic_order": "none"}, "notes_on_the_results": {"notes": ["The conductivity would be 10% higher without four-phonon scattering, and 1% lower in the relaxation-time approximation.", "Our own correction for the longest sound waves, which phono3py's mesh samples poorly, gives 11% of the conductivity.", "The grains' walls are taken to scatter every phonon. The conductivity in grains includes 0.16 W/(m K) of tunnelling, which was calculated again with the walls' scattering added to the modes' widths. The values by axis within one grain include tunnelling.", "Tunnelling isn't calculated again for the mean values without four-phonon scattering and with one isotope of each element, but is held at 0.16 W/(m K).", "By the fitted force constants, the lowest optical mode at Γ is 67 cm⁻¹, moving the atoms mostly along b, with 87% of its kinetic energy on Ba and 11% on Zn; and the lowest mode of the waves that double the cell, at the zone-boundary point q = (0, 0, 1) ≡ (0, 1, 0), is 34 cm⁻¹, moving the atoms mostly along c, with 64% of its kinetic energy on Ba, 20% on Zn and 16% on P. Under 40 cm⁻¹ the fit can be off by tens of cm⁻¹, and can hide a weak instability. A mode can be low because its atoms are heavy, so these shares needn't show which atom is held most loosely.", "At 600 K its phonons are strongly damped. Heat then also shifts their frequencies, which is left out, and can change the value by a third or more.", "A separate calculation of its harmonic spectrum, by frozen waves, found no imaginary mode at its own wavevectors.", "The remaining notes are on the crystal's structure and ground state.", "At its size, the gap in r²SCAN+rVV10 is typically 20 to 40% too narrow, by our tests, and can be under half the real one."]}, "run_times": {"this_property": ["Drawing of randomly displaced supercells: 1 s on 4 vCPUs (AMD EPYC).", "r²SCAN+rVV10 single point, 120 runs: from 7 s (40 atoms, 4 k-points) to 27 s (50 atoms, 12 k-points) on 16 vCPUs (AMD EPYC), summing to 24 min.", "r²SCAN+rVV10 single point, 12 runs (30 atoms, 6 k-points): 16 to 20 s each on 4 vCPUs (AMD EPYC), summing to 3.6 min.", "r²SCAN DFPT permittivity and Born charges with their ground state (10 atoms, 75 k-points, 400-point k-mesh for the density and further k-points of its own for the field's response): 56 s on 16 vCPUs (AMD EPYC).", "phono3py and FourPhonon, phonon Boltzmann transport with three-phonon scattering and randomly sampled four-phonon processes, after a fit of force constants to given forces (10 atoms, 990 three-phonon q-points): 4.8 min on 16 vCPUs (Intel Xeon).", "Together these used 8.2 vCPU-hours."]}}